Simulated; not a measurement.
{"formula": "BaCu2Sb2", "space_group": "P4/nmm", "property": "Mössbauer parameters", "of": {"nucleus": "121Sb"}, "method": {"name": "r²SCAN", "program": "dft", "known_error": "In our tests its isomer shifts missed 16 measured ones by 0.5 mm/s on average, and its quadrupole couplings missed 83 measured ones of various elements, three of them Sb's, by 10% in the median."}, "notes": ["The parameters are for atoms at rest. The coupling is eQVzz, for a tabulated quadrupole moment Q of −543 mb (Stone, IAEA, INDC(NDS)-0833, 2021). A site's number counts its element's sites in the structure's order.", "The isomer shift is against InSb, from the density at the nucleus by a straight line that is fitted to measured shifts. In our tests that line put InSb itself at +0.47 mm/s, and not at zero. How well it ranks similar crystals hasn't been tested.", "Spin–orbit coupling is left out, which can move the gradients at and beside Sb. In our tests it moved some heavy elements' by next to nothing, and Bi's in Bi₂Se₃ by over half."], "caution": "Some of these results are doubtful; see the notes after them.", "values": {"sites": {"Sb1": {"isomer_shift_mm_per_s": -1.12, "quadrupole_coupling_mm_per_s": 13.48, "Vzz_1e21_V_per_m2": -30.7, "asymmetry": 0, "Vzz_axis": "along c"}, "Sb2": {"isomer_shift_mm_per_s": 1.44, "quadrupole_coupling_mm_per_s": -1.3, "Vzz_1e21_V_per_m2": 2.96, "asymmetry": 0, "Vzz_axis": "along c (towards a neighbouring Cu)"}}, "mean_isomer_shift_mm_per_s": 0.16}, "structure": {"origin_choice": 2, "cell": {"a": 4.695, "c": 10.714}, "sites": [["Ba", "2c", 0.25, 0.25, 0.239], ["Cu", "2a", 0.75, 0.25, 0], ["Cu", "2c", 0.25, 0.25, 0.6265], ["Sb", "2b", 0.75, 0.25, 0.5], ["Sb", "2c", 0.25, 0.25, 0.8745]], "relaxed_in": "r²SCAN", "starting_structure": "a calculated one from the Materials Project"}, "ground_state": {"method": "r²SCAN", "program": "dft", "energy_above_hull_meV_per_atom": 0, "magnetic_order": "none"}, "notes_on_the_results": {"notes": ["At Sb2, a coarser mesh of k-points changes the quadrupole coupling by 0.12 mm/s.", "By Löwdin's projections, Sb1's valence shell holds 1.70 s and 3.59 p electrons, of which the p orbital along the axis of Vzz holds 1.39 electrons, and the two across it 1.10 each on average; Sb2's valence shell holds 1.57 s and 3.98 p electrons, of which the p orbital along the axis of Vzz holds 1.33 electrons, and the two across it 1.33 each on average. These counts move charge from anions to cations, so they compare only between sites with like neighbours, and to about 0.03 electron. They can explain a change of tens of percent in a gradient, but no smaller one. In a few test crystals an s electron was worth about −19 mm/s of shift, and a p electron +1."]}, "run_times": {"this_property": ["r²SCAN single point with electric field gradients (10 atoms, 1,620 k-points): 31 s on 16 vCPUs (Intel Xeon).", "r²SCAN single point with electric field gradients (10 atoms, 768 k-points): 54 s on 4 vCPUs (Intel Xeon).", "r²SCAN single point (10 atoms, 384 k-points): 41 s on 4 vCPUs (Intel Xeon).", "Together these used 15 vCPU-minutes."]}}